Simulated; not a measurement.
{"formula": "Nb5VMn4", "space_group": "P4/mmm", "property": "relaxed structure and formation energy", "method": {"name": "r²SCAN", "program": "dft", "known_error": "On magnetic metals in our tests, it missed measured formation enthalpies by 0.08 eV per atom and volumes by 2% on average. Its competing phases and elements may have used any of our builds. Put on one zero, their energies agreed within 0.13 meV per atom in nine of ten, but about one magnetic run in fifty ended in another state."}, "notes": ["A learned potential took the relaxation's first steps, and DFT finished it. No distortion of lower symmetry was looked for, except any that an order of spins or orbitals brings, so the crystal may be unstable against one.", "The hull is built from a list of measured and predicted phases of these elements, in the same method. Most of those were relaxed by a learned potential and then loosely by DFT, which in a few left the potential's cell as it was.", "In our tests the cohesive energies of 22 transition metals missed by 0.4 eV per atom on average, and a compound carries its elements' errors in proportion.", "The states at the Fermi level are averaged over about 0.1 eV.", "A label such as Nb1 counts that element's sites, in the structure's order.", "The formation energy is relative to bcc Nb, bcc V and antiferromagnetic δ-Mn (lower in r²SCAN than its usual form).", "Our list of phases has no other structure of this formula, so none was compared.", "r²SCAN can give a metal moments that are too large, or that the real one lacks, and can choose the wrong order."], "structure": {"cell": {"a": 3.063, "c": 15.492}, "sites": [["Nb", "1a", 0, 0, 0], ["Nb", "2g", 0, 0, 0.1966], ["Nb", "2g", 0, 0, 0.3931], ["V", "1d", 0.5, 0.5, 0.5], ["Mn", "2h", 0.5, 0.5, 0.0983], ["Mn", "2h", 0.5, 0.5, 0.2948]], "relaxed_in": "r²SCAN", "before_relaxation": {"source": "a calculated one from the Alexandria database", "space_group": "P4/mmm", "cell": {"a": 3.081, "c": 15.551}, "sites": [["Nb", "1a", 0, 0, 0], ["Nb", "2g", 0, 0, 0.1973], ["Nb", "2g", 0, 0, 0.3948], ["V", "1d", 0.5, 0.5, 0.5], ["Mn", "2h", 0.5, 0.5, 0.0986], ["Mn", "2h", 0.5, 0.5, 0.2955]]}}, "values": {"formation_energy_eV_per_atom": 0.026, "energy_above_hull_meV_per_atom": 88, "cohesive_energy_eV_per_atom": 4.95, "band_gap_eV": 0.0, "states_at_fermi_level_per_eV_per_atom": 0.46, "unenhanced_sommerfeld_coefficient_mJ_per_K2_per_mol_of_atoms": 1.08, "density_g_per_cm3": 8.4, "volume_Å3_per_atom": 14.54, "magnetic_order": "antiferromagnetic", "kind_of_order_is_decided_in_this_method": true, "net_moment_μB_per_formula_unit": 0.0, "dimensions_of_bonding": 3, "is_polar": false, "nearest_neighbours_Å": {"Nb–Mn": 2.65, "Nb–V": 2.73}, "neighbours": {"Nb1": "8 Mn at 2.65 Å and 6 Nb (2 at 3.05 and 4 at 3.06 Å)", "Nb2": "8 Mn at 2.65 Å and 6 Nb (1 at 3.04, 1 at 3.05 and 4 at 3.06 Å)", "Nb3": "4 Mn at 2.65 Å, 4 V at 2.73 Å and 6 Nb (1 at 3.04, 4 at 3.06 and 1 at 3.31 Å)", "V": "8 Nb at 2.73 Å, 4 V at 3.06 Å and 2 Mn at 3.18 Å", "Mn1": "8 Nb at 2.65 Å and 6 Mn (1 at 3.04, 1 at 3.05 and 4 at 3.06 Å)", "Mn2": "8 Nb at 2.65 Å, 5 Mn (1 at 3.05 and 4 at 3.06 Å) and 1 V at 3.18 Å"}, "lowest_mixture_of_other_formulas": [{"formula": "NbMn2", "space_group": "Ama2", "share_of_atoms": 0.45, "formation_energy_eV_per_atom": -0.037}, {"formula": "Nb", "share_of_atoms": 0.35}, {"formula": "VMn", "space_group": "Pm-3m", "share_of_atoms": 0.2, "formation_energy_eV_per_atom": -0.224, "structure_is_from": "the Materials Project"}], "energy_above_that_mixture_meV_per_atom": 88}, "run_times": {"relaxation_and_ground_state": ["The learned potential PET-OMat, first guess at the structure, which DFT may not use (10 atoms): 7 s on 4 vCPUs (AMD EPYC).", "r²SCAN single point, 13 runs (10 atoms): from 10 s (256 k-points, light settings) to 41 s (256 k-points, spin-polarised, light settings) on 4 vCPUs (AMD EPYC), summing to 5.0 min.", "r²SCAN single point, 9 runs (spin-polarised): from 14 s (20 atoms, 128 k-points, light settings) to 48 s (40 atoms, 64 k-points, light settings) on 16 vCPUs (AMD EPYC), summing to 3.4 min.", "r²SCAN relaxation, 10 runs: from 9 s (10 atoms, 288 k-points, 5 steps) to 59 s (20 atoms, 288 k-points, spin-polarised, 5 steps) on 16 vCPUs (AMD EPYC), summing to 4.5 min.", "r²SCAN single point (20 atoms, 128 k-points, spin-polarised, light settings): 4.1 min on 16 vCPUs (AMD EPYC).", "r²SCAN single point (10 atoms, 256 k-points, spin-polarised, light settings): 31 s on 4 vCPUs (AMD EPYC).", "r²SCAN single point with band energies (20 atoms, 288 k-points, bands at 91 k-points, spin-polarised): 55 s on 16 vCPUs (AMD EPYC).", "Together these used 3.8 vCPU-hours."]}}